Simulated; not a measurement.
{"material": "amorphous SiO₂/largely crystalline HfO₂ with an oxide layer of 50% Ga and 50% Ti", "family": "dipole layers between amorphous silica and largely crystalline hafnia", "design": {"dopant": "Ga", "codopant": "Ti", "share": 50}, "added_cations_1e14_per_cm2": {"Ga": 3.63, "Ti": 3.63}, "method": "Learned potentials made this structure. NEP89 quenched the two films, and PET-MAD relaxed them, and then, with every mass set to 25 u, melted the middle of the stack at 5000 K, held it at 3200 K for 4.5 ps, cooled it to 1400 K in 9 ps and then to 100 K, and relaxed it. r²SCAN at 500 eV (PAW, Γ point, dipole correction) then relaxed it for up to 12 steps, towards 0.12 eV/Å. Atoms tagged 0 stayed where the potentials put them, and those tagged 2 moved as one body. The undoped stacks' and crystalline oxides' values were calculated beforehand in the DFT code, with the same PAW files. A threshold shift is the vacuum step of a blank, which is the same stack with a layer of HfO₂, less this stack's.", "check_against_measurements": "This method missed its check: for six elements, differences between mean shifts were 0.32 V off, where 0.25 was allowed and predicting no change gives 0.44. That supports a large change's direction, and not its size. The other quantities are unchecked. No measured shift was compared for Ga. Measured with Ti alone, in other stacks: about +0.25 V for 1 nm of its oxide (Maeng et al., Applied Physics Letters 96, 082905, 2010).", "limits": "There is no silicon channel, gate metal or fixed charge, and the layer was put at the interface by hand. The potentials have no explicit long-range electrostatics. PET-MAD's energies favour large dipoles more than r²SCAN's do, so it probably exaggerates differences between layers. The slab's free faces can set its gap. The melt's height is fixed by an assumed volume for each oxide, which the added thickness mostly repeats.", "note": "This is one small glass. Its step scatters from glass to glass by 0.6 to 1.2 V, depending on the layer, so only the mean of many is a prediction. A state's shares are as the DFT code divides it among the atoms, and another division would give other shares.", "zero_of_the_shifts": "The blank only adds HfO₂ to HfO₂, which should shift nothing, yet its vacuum step lies 0.26 ± 0.05 V from that of the stack with no layer, for an unknown cause. So the zero of these shifts is unsure by about that much, and those from the blank were mostly more negative than the measured ones.", "threshold_shift_of_all_cells_V": {"mean": 0.102, "standard_error": 0.063, "cells": 127, "mean_from_the_stack_with_no_layer": 0.364}, "r2SCAN": {"vacuum_step_hafnia_less_silica_eV": -1.4, "slab_gap_eV": 2.699, "highest_filled_state_shares": {"O": 0.96, "Si": 0.0, "Hf": 0.04, "Ti": 0.0, "Ga": 0.0}, "lowest_empty_state_shares": {"O": 0.2, "Si": 0.01, "Hf": 0.02, "Ti": 0.76, "Ga": 0.01}, "threshold_shift_V": -0.192, "largest_force_left_eV_per_angstrom": 0.104, "dopants": {"Ga": {"effective_coordination_number": 4.34, "oxygen_bond_angstrom": 1.874, "share_of_its_oxygens_on_Si": 0.33, "share_of_its_oxygens_on_Hf": 0.47}, "Ti": {"effective_coordination_number": 4.31, "oxygen_bond_angstrom": 1.88, "share_of_its_oxygens_on_Si": 0.28, "share_of_its_oxygens_on_Hf": 0.67}}, "Si_O_Si_bridges": 38, "oxygens_on_one_Si": 20, "O_O_bonds": 0}, "structure_from_the_learned_potentials": {"cell_angstrom": [10.5, 10.5, 29.0], "elements": "O O O Si O Si O Si O O O Si Si O Si O Si O O Si O O O Si Si O O O Si Si O Si O Si O Si O Si O Si O O Si O Si O O O O Si O O O O O O O O O O Si O Si O Si O O O O O Si O O O O O Hf O Hf Hf Hf Hf O O O O Hf O O Hf O O Hf O O Hf O O Hf O O O Hf O O O O Hf O Hf Hf O O O Hf O Hf O Hf O Hf O O Hf O O O O O O O O O O Hf Hf O Hf O Hf O O Hf O Ti Ga O O O Ti Ti Ga O Ga Ga O O O O O O O O O O Ti", "tags": "0001011001011100000101101101110001101010100110110100101011000011010100011111211122112121222222122211211121212212221112121112222121121121221221121111111111111111111111", "positions_angstrom": [[5.747, 2.725, 7.78], [1.735, 3.892, 5.811], [0.318, 4.396, 7.958], [6.285, 3.037, 9.278], [6.294, 5.914, 7.64], [2.732, 6.23, 13.499], [9.852, 4.945, 10.313], [0.259, 4.372, 6.33], [9.318, 0.576, 5.549], [8.816, 5.785, 13.29], [5.131, 6.697, 5.544], [9.581, 9.62, 10.879], [0.714, 4.934, 9.439], [1.908, 4.004, 10.006], [8.843, 1.992, 6.21], [10.344, 5.91, 5.927], [7.461, 5.685, 8.742], [9.013, 8.357, 6.189], [1.593, 8.544, 7.913], [6.781, 8.092, 10.683], [6.5, 4.325, 5.589], [5.609, 8.883, 9.894], [9.584, 9.618, 12.517], [5.953, 2.95, 6.191], [1.487, 8.035, 9.454], [6.231, 8.064, 12.241], [3.918, 0.04, 8.776], [7.449, 5.842, 15.742], [9.857, 6.377, 17.46], [4.196, 8.94, 9.131], [9.634, 3.344, 5.72], [9.035, 6.769, 6.391], [1.346, 0.962, 8.582], [1.527, 9.484, 15.99], [3.062, 4.984, 12.523], [6.416, 5.857, 6.01], [0.313, 8.708, 10.335], [2.049, 9.017, 6.431], [6.889, 1.83, 10.237], [10.226, 0.905, 8.613], [7.067, 6.591, 10.066], [4.352, 7.884, 7.883], [3.193, 3.701, 6.539], [1.296, 6.45, 9.387], [5.09, 8.349, 13.376], [0.735, 9.336, 5.573], [2.958, 8.43, 10.063], [4.48, 9.838, 13.616], [9.304, 1.963, 7.779], [9.859, 10.443, 13.892], [8.743, 6.346, 7.964], [9.842, 10.011, 7.886], [2.434, 8.129, 15.94], [4.4, 3.028, 5.626], [8.146, 8.943, 10.532], [3.531, 5.275, 7.02], [5.152, 3.559, 10.352], [0.178, 3.924, 12.959], [7.236, 1.981, 5.875], [2.794, 10.474, 6.538], [9.833, 9.723, 6.286], [7.792, 6.409, 5.436], [0.851, 2.519, 13.288], [4.627, 2.141, 12.383], [3.943, 6.858, 6.646], [9.751, 0.604, 10.166], [7.516, 4.09, 9.059], [2.0, 2.165, 12.216], [2.828, 7.73, 5.833], [3.059, 2.506, 7.661], [2.815, 0.906, 7.891], [6.728, 1.508, 13.569], [4.021, 9.408, 18.338], [5.47, 4.294, 17.161], [1.466, 2.557, 14.779], [1.72, 0.216, 19.548], [0.536, 5.606, 23.134], [9.097, 5.006, 17.88], [2.385, 6.208, 16.947], [0.653, 1.965, 19.421], [2.287, 8.27, 22.029], [7.535, 5.606, 23.134], [10.175, 1.41, 13.325], [7.423, 2.164, 17.388], [7.536, 6.858, 21.55], [3.809, 1.819, 18.099], [9.285, 8.269, 22.032], [5.593, 4.703, 14.223], [7.534, 4.134, 21.746], [5.782, 3.019, 22.036], [0.534, 9.385, 21.746], [9.284, 4.458, 23.561], [7.537, 0.354, 23.14], [7.533, 1.608, 21.558], [3.083, 5.631, 15.038], [0.535, 0.353, 23.14], [5.79, 9.707, 23.561], [2.285, 4.456, 23.563], [3.221, 3.458, 11.359], [2.311, 3.038, 19.876], [7.538, 9.387, 21.743], [5.918, 8.014, 19.891], [7.558, 8.9, 18.981], [1.22, 6.765, 13.447], [5.78, 1.65, 23.512], [7.838, 3.305, 15.201], [2.283, 6.898, 23.501], [0.644, 8.899, 19.202], [5.785, 6.901, 23.504], [4.034, 5.606, 23.132], [4.038, 3.757, 18.841], [4.032, 4.133, 21.744], [9.283, 9.705, 23.564], [9.287, 1.648, 23.512], [3.977, 0.508, 19.55], [8.56, 0.094, 18.904], [4.583, 9.129, 16.378], [2.282, 1.646, 23.514], [7.45, 1.651, 19.394], [5.782, 4.46, 23.558], [2.382, 2.102, 16.398], [4.159, 2.502, 15.134], [5.748, 0.415, 15.733], [2.283, 3.016, 22.039], [0.535, 6.858, 21.548], [4.035, 6.859, 21.548], [2.288, 9.704, 23.559], [3.821, 7.379, 13.167], [9.288, 6.899, 23.506], [5.726, 3.052, 19.796], [2.35, 8.172, 19.937], [0.535, 1.606, 21.557], [2.891, 4.095, 16.985], [8.885, 7.985, 14.811], [9.283, 3.018, 22.037], [4.104, 7.464, 19.303], [4.032, 1.607, 21.556], [5.788, 8.27, 22.029], [9.338, 8.346, 19.891], [4.037, 0.353, 23.139], [4.04, 9.386, 21.745], [9.261, 2.63, 19.864], [7.526, 4.148, 16.99], [0.535, 4.133, 21.746], [7.507, 7.675, 15.844], [9.338, 4.552, 11.958], [5.751, 8.035, 14.881], [5.981, 0.221, 19.552], [7.573, 3.824, 12.283], [6.398, 2.436, 11.892], [7.321, 1.345, 15.404], [4.85, 1.108, 13.984], [0.622, 9.791, 14.689], [10.126, 6.657, 14.291], [7.428, 4.755, 14.011], [0.617, 9.462, 17.317], [8.67, 7.539, 17.497], [0.732, 6.856, 18.256], [3.3, 5.64, 18.933], [2.793, 0.066, 16.067], [6.54, 8.8, 17.181], [0.77, 2.066, 17.5], [0.18, 6.122, 16.029], [4.215, 7.166, 17.256], [8.637, 0.196, 14.992], [4.466, 4.269, 15.485]]}, "structure_after_r2SCAN": {"cell_angstrom": [10.5, 10.5, 29.0], "elements": "O O O Si O Si O Si O O O Si Si O Si O Si O O Si O O O Si Si O O O Si Si O Si O Si O Si O Si O Si O O Si O Si O O O O Si O O O O O O O O O O Si O Si O Si O O O O O Si O O O O O Hf O Hf Hf Hf Hf O O O O Hf O O Hf O O Hf O O Hf O O Hf O O O Hf O O O O Hf O Hf Hf O O O Hf O Hf O Hf O Hf O O Hf O O O O O O O O O O Hf Hf O Hf O Hf O O Hf O Ti Ga O O O Ti Ti Ga O Ga Ga O O O O O O O O O O Ti", "tags": "0001011001011100000101101101110001101010100110110100101011000011010100011111211122112121222222122211211121212212221112121112222121121121221221121111111111111111111111", "positions_angstrom": [[5.747, 2.725, 7.78], [1.735, 3.892, 5.811], [0.318, 4.396, 7.958], [6.335, 3.005, 9.246], [6.294, 5.914, 7.64], [2.962, 6.158, 13.326], [9.935, 4.952, 10.258], [0.259, 4.372, 6.33], [9.318, 0.576, 5.549], [9.043, 5.733, 13.146], [5.131, 6.697, 5.544], [9.645, 9.609, 10.821], [0.798, 4.932, 9.402], [1.999, 4.003, 9.941], [8.843, 1.992, 6.21], [10.344, 5.91, 5.927], [7.461, 5.685, 8.742], [9.013, 8.357, 6.189], [1.593, 8.544, 7.913], [6.87, 8.12, 10.581], [6.5, 4.325, 5.589], [5.669, 8.902, 9.83], [9.659, 9.574, 12.447], [5.953, 2.95, 6.191], [1.551, 8.022, 9.444], [6.432, 8.115, 12.15], [3.918, 0.04, 8.776], [7.745, 5.785, 15.583], [10.171, 6.314, 17.258], [4.229, 8.948, 9.117], [9.634, 3.344, 5.72], [9.035, 6.769, 6.391], [1.346, 0.962, 8.582], [1.832, 9.426, 15.774], [3.276, 4.879, 12.396], [6.416, 5.857, 6.01], [0.371, 8.696, 10.3], [2.049, 9.017, 6.431], [6.958, 1.777, 10.147], [10.226, 0.905, 8.613], [7.093, 6.592, 10.05], [4.352, 7.884, 7.883], [3.193, 3.701, 6.539], [1.388, 6.439, 9.354], [5.295, 8.271, 13.278], [0.735, 9.336, 5.573], [3.01, 8.428, 10.063], [4.67, 9.739, 13.638], [9.304, 1.963, 7.779], [10.058, 10.364, 13.802], [8.743, 6.346, 7.964], [9.842, 10.011, 7.886], [2.748, 8.079, 15.716], [4.4, 3.028, 5.626], [8.227, 8.957, 10.402], [3.531, 5.275, 7.02], [5.222, 3.528, 10.306], [0.382, 3.832, 12.847], [7.236, 1.981, 5.875], [2.794, 10.474, 6.538], [9.833, 9.723, 6.286], [7.792, 6.409, 5.436], [1.052, 2.413, 13.137], [4.787, 2.062, 12.313], [3.943, 6.858, 6.646], [9.789, 0.616, 10.168], [7.516, 4.09, 9.059], [2.128, 2.019, 12.002], [2.828, 7.73, 5.833], [3.059, 2.506, 7.661], [2.815, 0.906, 7.891], [6.951, 1.389, 13.412], [4.399, 9.348, 18.124], [5.786, 4.256, 16.96], [1.793, 2.468, 14.566], [2.124, 0.138, 19.291], [0.95, 5.498, 22.876], [9.411, 4.948, 17.689], [2.704, 6.164, 16.768], [1.048, 1.875, 19.186], [2.7, 8.163, 21.771], [7.948, 5.499, 22.876], [10.349, 1.343, 13.256], [7.764, 2.102, 17.16], [7.95, 6.751, 21.292], [4.195, 1.76, 17.844], [9.699, 8.162, 21.774], [5.816, 4.742, 14.015], [7.947, 4.027, 21.488], [6.196, 2.911, 21.778], [0.948, 9.277, 21.488], [9.697, 4.351, 23.303], [7.95, 0.246, 22.882], [7.947, 1.5, 21.3], [3.321, 5.576, 14.859], [0.949, 0.246, 22.882], [6.203, 9.599, 23.303], [2.699, 4.349, 23.305], [3.337, 3.364, 11.224], [2.708, 2.935, 19.63], [7.951, 9.28, 21.484], [6.322, 7.908, 19.638], [7.93, 8.845, 18.736], [1.461, 6.713, 13.239], [6.194, 1.543, 23.254], [8.037, 3.254, 15.001], [2.697, 6.791, 23.243], [1.026, 8.813, 18.986], [6.198, 6.794, 23.245], [4.447, 5.499, 22.874], [4.426, 3.694, 18.61], [4.445, 4.026, 21.485], [9.697, 9.598, 23.306], [9.7, 1.541, 23.254], [4.378, 0.456, 19.297], [8.967, 0.022, 18.618], [4.877, 9.085, 16.158], [2.696, 1.539, 23.256], [7.868, 1.554, 19.158], [6.196, 4.353, 23.3], [2.697, 2.056, 16.201], [4.492, 2.481, 14.986], [6.017, 0.379, 15.608], [2.696, 2.908, 21.78], [0.948, 6.75, 21.29], [4.449, 6.751, 21.29], [2.701, 9.597, 23.301], [4.058, 7.297, 12.98], [9.701, 6.792, 23.248], [6.124, 2.959, 19.544], [2.742, 8.08, 19.681], [0.948, 1.499, 21.298], [3.206, 4.043, 16.79], [9.183, 7.945, 14.625], [9.697, 2.911, 21.779], [4.498, 7.387, 19.069], [4.446, 1.5, 21.298], [6.201, 8.163, 21.771], [9.719, 8.286, 19.654], [4.451, 0.246, 22.881], [4.453, 9.279, 21.487], [9.659, 2.545, 19.625], [7.83, 4.097, 16.809], [0.949, 4.026, 21.488], [7.802, 7.629, 15.66], [9.516, 4.436, 11.877], [6.014, 7.916, 14.727], [6.393, 0.129, 19.318], [7.743, 3.76, 12.169], [6.555, 2.374, 11.825], [7.585, 1.308, 15.278], [5.086, 1.025, 13.878], [0.886, 9.73, 14.498], [10.385, 6.594, 14.104], [7.639, 4.745, 13.862], [0.944, 9.382, 17.111], [8.992, 7.476, 17.29], [1.057, 6.779, 18.049], [3.688, 5.561, 18.725], [3.083, 0.022, 15.869], [6.87, 8.743, 16.96], [1.082, 2.015, 17.27], [0.469, 6.066, 15.822], [4.526, 7.103, 17.029], [8.873, 0.106, 14.937], [4.741, 4.25, 15.302]]}, "run_times": ["melt and quench of 2 cells with the learned potential PET-MAD, 64 runs (166 atoms): 3,446 to 5,649 s each on 4 vCPUs (AMD EPYC).", "r²SCAN relaxation, 128 runs (166 atoms): 92 to 744 s each on 16 vCPUs (AMD EPYC, Intel Xeon).", "HSE06 single point, 4 runs (166 atoms): 446 to 1,304 s each on 16 vCPUs (AMD EPYC, Intel Xeon)."]}